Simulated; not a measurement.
{"material": "amorphous P₁₃S₆₃Se₂₄", "family": "infrared chalcogenide glasses", "design": {"base": "S", "second": "P", "second_percent": 13, "third": "Se", "third_percent": 24, "fourth": null, "fourth_percent": 0}, "nominal_atomic_percent": {"P": 13.0, "S": 63.0, "Se": 24.0}, "method": "One cell of this glass, which learned potentials quenched from the melt and DFT then relaxed. One cell's values scatter about the glass's. The melts were cooled under a load, which was chosen to bring six trial glasses near their measured densities. So fast a quench leaves more disorder than a real glass has, and the composition may really crystallise or unmix. The cells were relaxed in r²SCAN+rVV10 at one k-point, without spin, first by VASP and then more tightly by our DFT code, which moved this cell's atoms by up to 2.13 Å. The density, the neighbours, the spectrum and HSE06's levels are our DFT code's, of the cells as it left them. The moduli, the formation energy and any dielectric constant are VASP's, of the cells as VASP had left them. A cell counts as relaxed if no force is over 0.15 eV/Å. A learned potential proposes how the ions follow a strain or a field, and directions in which it slides are pinned. That can leave one cell's modulus a fifth too high. The moduli are Voigt's averages, an upper bound. Neighbours are counted within 0.4 Å of the sum of their covalent radii but not across four-membered rings, and their means are over the atoms. The mean bond length averages each kind of bond's median. The formation energy is from the elements' crystals and molecules, whose runs had their own cutoff and k-meshes, with no correction. The electrons' responses are plain r²SCAN's. The spectrum is our DFT code's, of independent electrons on a 2×2×2 mesh, with the empty bands raised by HSE06's shift. Tauc's line is fitted where α is 100,000 to 400,000 per cm. The index is at 1550 nm, from that spectrum alone. The index leaves out the defects' absorption, below the Tauc gap or under 0.25 eV in r²SCAN. From that cut up to the foot of the range of Tauc's fit, or to 0.2 eV above the cut if that is higher, ε₂ is capped by a curve of Tauc's form, (1 − cut/E)², which is scaled to meet the spectrum there, so that ε₂ falls to zero with no step. That shape is a choice. The cut, and the share of ε₂ that the cap keeps, are the whole glass's. A nearly gapless cell's index can be a fifth from the others'.", "check_against_measurements": {"summary": "Against measurements on chalcogenide films and glasses, this method's mean error, and its root-mean-square error in a change, were: density 3% low and 4% (32 cases, and 1 with no value); Young's modulus 14% low and 20% (32 cases); index 7% high and 11% (18 cases); dielectric constant κ 4% high and 24% (8 cases, and 2 with no value); Tauc gap 22% low and 29% (27 cases). Over amorphous materials of all sorts, they were 1% high and 2% for 50 bond lengths, and 1% high and 13% for 53 coordination numbers. Between like materials the Tauc gap did no better than predicting no change. There were too few cases to judge dielectric constant κ. No formation energy or thermal conductivity was compared. The check didn't have the cap on the spectrum, or our DFT code's relaxation, spectra and levels, so the errors with those are untested.", "properties": {"density": {"bar": "met", "least_change_taken_as_resolved": "10%"}, "Young's modulus": {"bar": "missed, with an error in a change of 20%, against a bar of 13% and 44% for predicting no change", "least_change_taken_as_resolved": "22%"}, "refractive index": {"bar": "missed, with an error in a change of 11%, against a bar of 3.5% and 22% for predicting no change", "least_change_taken_as_resolved": "13%"}, "mean bond length": {"bar": "missed, with an error in a change of 2.7% among films, against a bar of 2% and 22% for predicting no change", "least_change_taken_as_resolved": "4%"}, "mean coordination number": {"bar": "missed, with an error in a change of 13% (15% among films), against a bar of 10% and 69% for predicting no change", "least_change_taken_as_resolved": "17%"}}, "failed": {"Tauc gap, between like materials": "an error in a change of 29%, against a bar of 9% and 24% for predicting no change"}}, "atoms_in_the_cell": {"P": 12, "S": 62, "Se": 24}, "density_g_per_cm3": 2.557, "youngs_modulus_gpa": null, "mean_coordination": 2.122, "mean_bond_length_angstrom": 2.156, "formation_energy_ev_per_atom": 0.009, "static_dielectric_constant": 5.448, "refractive_index": 2.187, "tauc_gap_ev": 2.276, "bulk_modulus_gpa": null, "shear_modulus_gpa": null, "electronic_dielectric_constant": 4.716, "hse06_gap_between_levels_at_gamma_ev": 2.514, "failures": [], "structure_from_the_learned_potential": {"cubic_cell_side_angstrom": 14.104, "positions_angstrom": {"P": [[5.389, 8.403, 11.781], [13.854, 13.644, 3.529], [6.686, 3.885, 1.742], [6.875, 0.862, 10.04], [12.169, 7.883, 4.537], [4.226, 6.03, 11.36], [1.67, 2.107, 4.177], [5.893, 6.242, 4.136], [6.443, 11.567, 0.935], [5.83, 1.374, 6.853], [1.169, 8.435, 2.921], [3.337, 7.627, 5.068]], "S": [[12.401, 9.459, 5.915], [4.972, 8.127, 3.771], [7.523, 0.867, 5.695], [12.184, 3.888, 12.322], [10.276, 8.294, 3.719], [3.527, 7.992, 10.848], [1.708, 8.424, 0.879], [6.863, 2.466, 3.001], [14.037, 3.935, 9.517], [13.197, 8.36, 2.704], [5.837, 13.851, 11.572], [10.198, 12.7, 5.025], [0.397, 8.302, 8.534], [6.039, 12.953, 2.5], [4.52, 11.409, 14.055], [2.004, 10.025, 3.653], [3.681, 11.142, 9.452], [13.761, 12.145, 2.025], [6.234, 10.094, 11.551], [5.808, 3.407, 13.955], [0.585, 6.939, 14.069], [7.85, 12.59, 13.879], [9.925, 7.494, 12.913], [4.275, 2.139, 0.314], [10.591, 2.685, 11.835], [1.192, 12.937, 10.996], [3.986, 6.155, 13.453], [7.223, 9.85, 1.334], [10.501, 10.159, 2.807], [3.072, 3.367, 3.264], [6.894, 0.196, 13.276], [9.293, 12.608, 6.832], [1.563, 0.474, 2.881], [10.092, 3.876, 2.287], [0.132, 11.241, 11.422], [5.363, 5.492, 2.213], [6.257, 6.598, 11.045], [13.892, 12.922, 5.309], [12.774, 3.41, 0.11], [9.638, 7.083, 7.996], [1.657, 6.716, 8.276], [5.075, 7.884, 13.812], [11.175, 2.142, 8.106], [12.268, 6.064, 5.125], [7.735, 6.072, 4.629], [9.707, 10.736, 7.602], [8.891, 0.25, 10.024], [10.784, 2.005, 6.071], [6.669, 9.432, 6.462], [3.549, 4.426, 10.611], [11.288, 13.862, 1.322], [2.649, 1.616, 5.991], [5.611, 3.169, 7.458], [0.991, 2.213, 9.672], [3.367, 12.68, 1.087], [4.382, 0.6, 5.456], [1.789, 6.679, 3.847], [14.053, 2.823, 4.703], [13.045, 13.26, 0.452], [4.175, 12.205, 2.918], [8.985, 12.373, 10.749], [5.097, 10.711, 6.281]], "Se": [[12.36, 11.223, 10.315], [10.798, 12.307, 11.89], [8.769, 2.729, 5.729], [8.407, 3.986, 9.378], [10.811, 8.205, 9.469], [0.535, 4.94, 7.612], [8.837, 4.037, 11.687], [12.202, 1.059, 2.878], [9.226, 8.629, 11.161], [8.958, 11.484, 3.604], [2.572, 3.319, 1.101], [13.405, 8.003, 12.647], [4.348, 5.663, 5.706], [0.392, 9.436, 6.595], [0.211, 0.893, 8.048], [11.905, 4.838, 1.599], [3.56, 9.865, 7.677], [10.247, 5.012, 8.34], [12.135, 0.273, 8.691], [11.489, 8.743, 13.812], [7.722, 10.099, 8.315], [2.074, 12.703, 8.995], [5.76, 13.8, 8.402], [8.555, 4.94, 1.001]]}}, "structure_relaxed_by_dft": {"cubic_cell_side_angstrom": 14.032, "positions_angstrom": {"P": [[5.352, 7.809, 10.713], [13.861, 13.569, 3.717], [6.789, 4.057, 1.881], [6.844, 0.894, 10.066], [12.25, 7.829, 4.281], [3.952, 5.834, 9.611], [1.798, 2.048, 4.329], [5.855, 6.399, 4.205], [6.415, 11.179, 0.784], [6.114, 1.453, 6.752], [1.293, 8.362, 2.947], [3.26, 7.578, 5.23]], "S": [[12.254, 9.647, 5.34], [4.832, 8.229, 3.903], [7.732, 0.474, 5.81], [11.642, 2.63, 12.446], [10.368, 7.965, 3.321], [3.226, 7.641, 10.512], [2.248, 8.399, 1.052], [6.927, 2.613, 3.132], [12.93, 4.54, 10.24], [13.329, 8.109, 2.423], [5.901, 13.577, 11.438], [10.206, 12.599, 4.62], [13.499, 8.706, 8.573], [6.051, 12.531, 2.4], [4.521, 11.145, 13.768], [1.866, 9.956, 3.909], [3.671, 11.339, 9.736], [13.635, 12.004, 2.272], [6.181, 9.486, 11.111], [5.955, 3.442, 14.01], [1.421, 6.801, 0.048], [7.871, 12.284, 13.716], [10.785, 7.192, 13.262], [4.49, 2.1, 0.517], [9.611, 2.417, 12.701], [1.244, 12.788, 11.691], [4.671, 4.78, 11.293], [7.045, 9.392, 1.123], [10.41, 9.818, 2.442], [3.125, 3.376, 3.356], [6.855, 13.999, 13.225], [10.452, 12.077, 6.719], [1.628, 0.448, 2.972], [10.278, 4.398, 2.475], [0.007, 11.156, 11.443], [5.406, 5.638, 2.232], [5.668, 6.815, 8.85], [13.941, 12.914, 5.517], [12.477, 2.736, 0.284], [8.898, 7.464, 8.736], [0.638, 7.021, 8.545], [5.774, 6.334, 12.163], [11.173, 2.578, 8.006], [12.478, 6.158, 5.189], [7.683, 6.359, 4.766], [9.548, 10.331, 7.046], [8.825, 0.195, 9.68], [11.051, 1.72, 6.107], [6.188, 9.866, 6.325], [2.879, 4.702, 8.511], [11.159, 13.813, 1.66], [2.879, 1.462, 6.043], [6.259, 3.315, 7.194], [0.401, 3.234, 10.748], [3.377, 12.433, 0.892], [4.701, 0.754, 5.302], [1.848, 6.603, 3.915], [0.123, 2.724, 5.033], [12.79, 13.047, 0.698], [4.117, 11.898, 2.73], [9.01, 12.243, 10.284], [4.568, 11.078, 6.352]], "Se": [[12.346, 11.706, 10.196], [10.582, 12.229, 11.789], [9.114, 2.185, 5.269], [8.212, 4.127, 9.839], [10.043, 8.682, 10.166], [13.355, 5.277, 8.205], [8.728, 4.367, 12.121], [12.256, 1.11, 3.088], [9.162, 8.351, 12.329], [9.017, 11.118, 3.616], [2.724, 3.233, 1.185], [0.24, 7.665, 12.393], [4.403, 5.61, 5.745], [14.024, 9.677, 6.658], [0.328, 1.704, 9.125], [12.077, 4.686, 1.256], [3.195, 10.219, 7.912], [9.769, 5.44, 8.674], [12.133, 1.001, 9.211], [12.414, 8.746, 13.238], [7.538, 10.587, 7.981], [2.279, 13.112, 9.781], [5.518, 14.031, 8.394], [8.593, 5.361, 1.353]]}}, "structure_as_vasp_had_left_it": {"cubic_cell_side_angstrom": 14.07, "positions_angstrom": {"P": [[5.413, 8.449, 11.522], [13.689, 13.624, 3.755], [6.56, 3.852, 1.721], [6.973, 0.94, 9.953], [12.233, 7.805, 4.603], [4.419, 6.068, 10.872], [1.668, 2.001, 4.287], [5.729, 6.169, 4.119], [6.364, 11.546, 0.774], [5.914, 1.284, 6.698], [1.146, 8.478, 2.986], [3.28, 7.637, 5.111]], "S": [[12.376, 9.427, 5.928], [4.936, 8.097, 3.813], [7.528, 0.537, 5.575], [11.935, 3.892, 12.33], [10.239, 7.93, 3.919], [3.648, 8.017, 10.419], [1.79, 8.513, 0.977], [6.828, 2.427, 2.965], [0.003, 3.982, 9.847], [13.156, 8.339, 2.72], [5.924, 13.961, 11.516], [10.328, 12.392, 4.72], [0.476, 8.365, 8.597], [5.999, 12.861, 2.398], [4.465, 11.547, 13.789], [1.941, 10.044, 3.82], [3.663, 11.166, 9.412], [13.425, 12.004, 2.403], [6.237, 10.173, 11.453], [5.711, 3.27, 13.92], [0.719, 7.055, 14.053], [7.862, 12.554, 13.765], [10.016, 7.467, 12.88], [4.276, 1.924, 0.422], [10.218, 2.789, 12.02], [1.334, 13.018, 11.094], [4.044, 6.019, 12.937], [6.999, 9.767, 1.117], [10.104, 9.628, 2.753], [3.047, 3.222, 3.293], [7.003, 0.27, 13.228], [9.801, 12.56, 6.684], [1.509, 0.293, 3.084], [9.902, 4.016, 2.343], [0.242, 11.329, 11.547], [5.161, 5.393, 2.193], [6.426, 6.753, 10.73], [13.66, 13.006, 5.573], [12.542, 3.484, 0.15], [9.654, 7.17, 7.916], [1.565, 6.677, 8.178], [4.937, 7.826, 13.48], [11.19, 2.285, 8.053], [12.562, 6.024, 5.221], [7.563, 5.923, 4.578], [9.891, 10.712, 7.56], [8.957, 0.232, 9.888], [10.876, 1.738, 6.075], [6.716, 9.444, 6.661], [3.882, 4.473, 9.99], [11.096, 13.898, 1.572], [2.7, 1.541, 6.074], [5.846, 3.15, 7.115], [1.172, 2.316, 9.787], [3.276, 12.606, 1.045], [4.355, 0.466, 5.447], [1.793, 6.702, 3.86], [14.049, 2.767, 4.83], [12.709, 12.972, 0.733], [4.158, 12.03, 2.797], [9.055, 12.344, 10.643], [5.265, 10.808, 6.253]], "Se": [[12.435, 11.237, 10.443], [10.769, 12.263, 11.939], [8.91, 2.321, 5.395], [8.219, 4.078, 9.316], [10.878, 8.125, 9.457], [0.149, 5.002, 7.891], [8.616, 4.268, 11.643], [12.231, 1.205, 2.922], [9.28, 8.605, 11.146], [8.812, 11.163, 3.64], [2.537, 3.069, 1.138], [13.511, 8.182, 12.653], [4.226, 5.615, 5.727], [0.378, 9.517, 6.703], [0.231, 1.006, 8.242], [11.717, 4.959, 1.621], [3.544, 10.117, 7.501], [10.03, 5.023, 8.163], [12.143, 0.542, 9.014], [11.529, 8.79, 13.765], [7.862, 10.345, 8.353], [2.095, 12.805, 9.051], [5.704, 13.865, 8.419], [8.371, 5.008, 1.002]]}}, "notes_on_the_results": {"why_null": "Values of youngs_modulus_gpa, bulk_modulus_gpa and shear_modulus_gpa that aren't known to be sound are left out."}, "run_times": ["melt and quench on a learned NEP in LAMMPS, and an anneal on PET-MAD-S 1.6, 6 runs (98 to 105 atoms): 1,121 to 1,581 s each on 4 vCPUs (AMD EPYC).", "r²SCAN+rVV10 relaxation in our DFT code, 6 runs (98 to 105 atoms): 104 to 571 s each on 8 vCPUs (AMD EPYC, Intel Xeon).", "r²SCAN optical spectrum and HSE06 levels in our DFT code, 6 runs (98 to 105 atoms): 93 to 148 s each on 16 vCPUs (AMD EPYC, Intel Xeon)."]}